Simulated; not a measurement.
{"material": "amorphous SiO₂/largely crystalline HfO₂ with an oxide layer of 75% Ba and 25% V", "family": "dipole layers between amorphous silica and largely crystalline hafnia", "design": {"dopant": "V", "codopant": "Ba", "share": 75}, "added_cations_1e14_per_cm2": {"Ba": 5.44, "V": 1.81}, "method": "Learned potentials made this structure. NEP89 quenched the two films, and PET-MAD relaxed them, and then, with every mass set to 25 u, melted the middle of the stack at 5000 K, held it at 3200 K for 4.5 ps, cooled it to 1400 K in 9 ps and then to 100 K, and relaxed it. r²SCAN at 500 eV (PAW, Γ point, dipole correction) then relaxed it for up to 12 steps, towards 0.12 eV/Å. Atoms tagged 0 stayed where the potentials put them, and those tagged 2 moved as one body. The undoped stacks' and crystalline oxides' values were calculated beforehand in the DFT code, with the same PAW files. A threshold shift is the vacuum step of a blank, which is the same stack with a layer of HfO₂, less this stack's.", "check_against_measurements": "This method missed its check: for six elements, differences between mean shifts were 0.32 V off, where 0.25 was allowed and predicting no change gives 0.44. That supports a large change's direction, and not its size. The other quantities are unchecked. No measured shift was compared for Ba. No measured shift was compared for V.", "limits": "There is no silicon channel, gate metal or fixed charge, and the layer was put at the interface by hand. The potentials have no explicit long-range electrostatics. PET-MAD's energies favour large dipoles more than r²SCAN's do, so it probably exaggerates differences between layers. The slab's free faces can set its gap. The melt's height is fixed by an assumed volume for each oxide, which the added thickness mostly repeats.", "note": "This is one small glass. Its step scatters from glass to glass by 0.6 to 1.2 V, depending on the layer, so only the mean of many is a prediction. A state's shares are as the DFT code divides it among the atoms, and another division would give other shares.", "zero_of_the_shifts": "The blank only adds HfO₂ to HfO₂, which should shift nothing, yet its vacuum step lies 0.26 ± 0.05 V from that of the stack with no layer, for an unknown cause. So the zero of these shifts is unsure by about that much, and those from the blank were mostly more negative than the measured ones.", "threshold_shift_of_all_cells_V": {"mean": -1.229, "standard_error": 0.091, "cells": 128, "mean_from_the_stack_with_no_layer": -0.965}, "r2SCAN": {"vacuum_step_hafnia_less_silica_eV": 0.773, "slab_gap_eV": 2.769, "highest_filled_state_shares": {"O": 0.94, "Si": 0.0, "Hf": 0.05, "V": 0.0, "Ba": 0.02}, "lowest_empty_state_shares": {"O": 0.29, "Si": 0.0, "Hf": 0.01, "V": 0.66, "Ba": 0.04}, "threshold_shift_V": -2.366, "largest_force_left_eV_per_angstrom": 0.107, "dopants": {"Ba": {"effective_coordination_number": 4.8, "oxygen_bond_angstrom": 2.676, "share_of_its_oxygens_on_Si": 0.33, "share_of_its_oxygens_on_Hf": 0.43}, "V": {"effective_coordination_number": 3.91, "oxygen_bond_angstrom": 1.726, "share_of_its_oxygens_on_Si": 0.0, "share_of_its_oxygens_on_Hf": 0.38}}, "Si_O_Si_bridges": 46, "oxygens_on_one_Si": 4, "O_O_bonds": 0}, "structure_from_the_learned_potentials": {"cell_angstrom": [10.5, 10.5, 30.0], "elements": "O O O Si O Si O Si O O O Si Si O Si O Si O O Si O O O Si Si O O O Si Si O Si O Si O Si O Si O Si O O Si O Si O O O O Si O O O O O O O O O O Si O Si O Si O O O O O Si O O O O O Hf O Hf Hf Hf Hf O O O O Hf O O Hf O O Hf O O Hf O O Hf O O O Hf O O O O Hf O Hf Hf O O O Hf O Hf O Hf O Hf O O Hf O O O O O O O O O O Hf Hf O Hf O Hf O O Hf O V O O Ba O O Ba O O O O Ba O Ba V O O Ba Ba", "tags": "0001011001011100000101101101110001101010100110110100101011000011010100011111211122112121222222122211211121212212221112121112222121121121221221121111111111111111111", "positions_angstrom": [[5.747, 2.725, 7.746], [1.735, 3.892, 5.777], [0.318, 4.396, 7.924], [6.235, 3.137, 9.213], [6.294, 5.914, 7.606], [5.139, 4.203, 11.755], [1.495, 4.144, 10.464], [0.259, 4.372, 6.296], [9.318, 0.576, 5.516], [5.802, 3.679, 17.163], [5.131, 6.697, 5.51], [0.781, 9.155, 12.134], [0.553, 4.986, 9.383], [0.137, 5.314, 12.689], [8.843, 1.992, 6.176], [10.344, 5.91, 5.893], [7.461, 5.685, 8.708], [9.013, 8.357, 6.156], [1.593, 8.544, 7.88], [6.405, 9.32, 11.169], [6.5, 4.325, 5.555], [5.672, 9.036, 9.776], [0.235, 2.776, 12.374], [5.953, 2.95, 6.157], [1.563, 8.029, 9.42], [6.206, 7.952, 12.048], [3.918, 0.04, 8.742], [9.732, 4.753, 10.355], [9.82, 6.601, 13.292], [4.246, 8.951, 9.056], [9.634, 3.344, 5.686], [9.035, 6.769, 6.358], [1.346, 0.962, 8.548], [0.215, 4.13, 11.564], [5.63, 2.726, 12.357], [6.416, 5.857, 5.977], [0.624, 8.753, 10.523], [2.049, 9.017, 6.397], [6.582, 1.804, 10.063], [10.226, 0.905, 8.579], [7.192, 6.52, 10.058], [4.352, 7.884, 7.849], [3.193, 3.701, 6.505], [1.152, 6.48, 9.332], [7.085, 6.599, 11.66], [0.735, 9.336, 5.54], [3.091, 8.268, 10.002], [6.251, 5.33, 12.213], [9.304, 1.963, 7.745], [6.515, 1.565, 11.674], [8.743, 6.346, 7.93], [9.842, 10.011, 7.852], [9.434, 6.373, 14.819], [4.4, 3.028, 5.592], [7.97, 9.66, 10.932], [3.531, 5.275, 6.986], [5.173, 3.979, 10.119], [3.706, 4.561, 12.268], [7.236, 1.981, 5.841], [2.794, 10.474, 6.505], [9.833, 9.723, 6.252], [7.792, 6.409, 5.402], [9.006, 0.351, 11.392], [8.054, 1.436, 12.172], [3.943, 6.858, 6.613], [9.745, 0.984, 10.11], [7.516, 4.09, 9.025], [8.503, 6.798, 12.362], [2.828, 7.73, 5.799], [3.059, 2.506, 7.628], [2.815, 0.906, 7.857], [5.748, 0.129, 11.916], [2.255, 0.233, 20.567], [9.217, 0.223, 20.82], [2.183, 5.445, 20.636], [0.37, 10.405, 18.93], [0.47, 5.597, 24.167], [4.367, 5.524, 15.239], [9.266, 3.915, 19.146], [0.509, 1.325, 20.446], [2.221, 8.262, 23.063], [7.469, 5.598, 24.167], [7.515, 3.644, 15.192], [2.217, 9.059, 17.093], [7.47, 6.85, 22.584], [5.719, 0.206, 20.797], [9.219, 8.261, 23.066], [5.775, 7.997, 20.962], [7.467, 4.126, 22.78], [5.716, 3.01, 23.07], [0.468, 9.376, 22.78], [9.218, 4.45, 24.595], [7.47, 0.346, 24.173], [7.467, 1.6, 22.592], [5.702, 2.746, 20.928], [0.469, 0.345, 24.174], [5.724, 9.698, 24.595], [2.219, 4.448, 24.597], [2.228, 4.002, 19.174], [2.257, 2.754, 20.924], [7.472, 9.379, 22.776], [9.197, 2.742, 20.866], [7.489, 6.554, 20.401], [7.384, 2.643, 18.96], [5.714, 1.642, 24.546], [0.322, 7.914, 18.92], [2.217, 6.89, 24.535], [0.468, 6.571, 20.426], [5.719, 6.893, 24.537], [3.968, 5.598, 24.166], [5.693, 3.998, 19.272], [3.966, 4.125, 22.777], [9.217, 9.697, 24.598], [9.22, 1.64, 24.546], [2.257, 9.245, 19.009], [9.18, 7.995, 20.938], [5.754, 9.234, 19.396], [2.216, 1.638, 24.548], [9.209, 9.3, 19.398], [5.716, 4.452, 24.592], [3.96, 1.328, 20.483], [0.544, 2.71, 18.997], [4.124, 10.451, 18.833], [2.217, 3.008, 23.072], [0.469, 6.849, 22.582], [3.969, 6.85, 22.582], [2.221, 9.696, 24.593], [5.756, 5.494, 20.708], [9.221, 6.891, 24.539], [7.436, 7.918, 18.863], [2.219, 9.658, 12.536], [0.469, 1.598, 22.59], [3.941, 2.638, 18.946], [4.106, 7.952, 18.978], [9.217, 3.01, 23.071], [3.953, 6.588, 20.442], [3.966, 1.599, 22.59], [5.722, 8.262, 23.063], [9.226, 5.461, 20.606], [3.971, 0.345, 24.173], [3.974, 9.378, 22.779], [7.482, 10.387, 18.976], [7.465, 1.337, 20.483], [0.469, 4.125, 22.78], [3.063, 4.409, 15.419], [0.4, 7.824, 13.045], [4.005, 5.176, 18.941], [2.671, 1.826, 12.32], [2.202, 7.965, 20.829], [1.805, 5.306, 14.714], [0.945, 6.992, 16.632], [3.144, 2.834, 14.699], [9.02, 3.306, 17.177], [6.84, 1.287, 16.364], [2.474, 4.095, 17.006], [3.256, 6.879, 13.09], [10.099, 10.253, 12.406], [10.122, 3.577, 14.894], [7.303, 2.838, 16.684], [0.467, 5.215, 18.748], [7.446, 5.183, 18.794], [6.744, 5.974, 16.254], [4.157, 1.365, 16.7]]}, "structure_after_r2SCAN": {"cell_angstrom": [10.5, 10.5, 30.0], "elements": "O O O Si O Si O Si O O O Si Si O Si O Si O O Si O O O Si Si O O O Si Si O Si O Si O Si O Si O Si O O Si O Si O O O O Si O O O O O O O O O O Si O Si O Si O O O O O Si O O O O O Hf O Hf Hf Hf Hf O O O O Hf O O Hf O O Hf O O Hf O O Hf O O O Hf O O O O Hf O Hf Hf O O O Hf O Hf O Hf O Hf O O Hf O O O O O O O O O O Hf Hf O Hf O Hf O O Hf O V O O Ba O O Ba O O O O Ba O Ba V O O Ba Ba", "tags": "0001011001011100000101101101110001101010100110110100101011000011010100011111211122112121222222122211211121212212221112121112222121121121221221121111111111111111111", "positions_angstrom": [[5.747, 2.725, 7.746], [1.735, 3.892, 5.777], [0.318, 4.396, 7.924], [6.239, 3.129, 9.221], [6.294, 5.914, 7.606], [5.176, 4.196, 11.756], [1.537, 4.143, 10.442], [0.259, 4.372, 6.296], [9.318, 0.576, 5.516], [5.986, 3.541, 17.227], [5.131, 6.697, 5.51], [0.806, 9.138, 12.132], [0.572, 4.976, 9.39], [0.2, 5.285, 12.675], [8.843, 1.992, 6.176], [10.344, 5.91, 5.893], [7.461, 5.685, 8.708], [9.013, 8.357, 6.156], [1.593, 8.544, 7.88], [6.433, 9.292, 11.162], [6.5, 4.325, 5.555], [5.674, 9.022, 9.776], [0.287, 2.732, 12.336], [5.953, 2.95, 6.157], [1.567, 8.023, 9.423], [6.258, 7.924, 12.039], [3.918, 0.04, 8.742], [9.762, 4.716, 10.359], [9.889, 6.566, 13.297], [4.248, 8.949, 9.062], [9.634, 3.344, 5.686], [9.035, 6.769, 6.358], [1.346, 0.962, 8.548], [0.269, 4.101, 11.561], [5.657, 2.707, 12.34], [6.416, 5.857, 5.977], [0.63, 8.756, 10.512], [2.049, 9.017, 6.397], [6.586, 1.785, 10.047], [10.226, 0.905, 8.579], [7.234, 6.531, 10.053], [4.352, 7.884, 7.849], [3.193, 3.701, 6.505], [1.146, 6.479, 9.313], [7.147, 6.576, 11.666], [0.735, 9.336, 5.54], [3.092, 8.268, 9.993], [6.336, 5.279, 12.172], [9.304, 1.963, 7.745], [6.535, 1.542, 11.662], [8.743, 6.346, 7.93], [9.842, 10.011, 7.852], [9.547, 6.33, 14.824], [4.4, 3.028, 5.592], [7.991, 9.635, 10.903], [3.531, 5.275, 6.986], [5.173, 3.964, 10.116], [3.757, 4.571, 12.28], [7.236, 1.981, 5.841], [2.794, 10.474, 6.505], [9.833, 9.723, 6.252], [7.792, 6.409, 5.402], [9.023, 0.321, 11.39], [8.071, 1.411, 12.152], [3.943, 6.858, 6.613], [9.752, 0.965, 10.105], [7.516, 4.09, 9.025], [8.56, 6.778, 12.372], [2.828, 7.73, 5.799], [3.059, 2.506, 7.628], [2.815, 0.906, 7.857], [5.78, 0.101, 11.91], [2.475, 0.057, 20.592], [9.44, 0.05, 20.866], [2.404, 5.276, 20.703], [0.585, 10.256, 18.962], [0.694, 5.416, 24.213], [4.499, 5.435, 15.232], [9.493, 3.754, 19.207], [0.728, 1.16, 20.491], [2.445, 8.08, 23.108], [7.693, 5.417, 24.213], [7.688, 3.654, 15.28], [2.437, 8.835, 17.129], [7.695, 6.669, 22.63], [5.938, 0.027, 20.843], [9.443, 8.08, 23.111], [6.002, 7.815, 20.998], [7.692, 3.945, 22.826], [5.94, 2.829, 23.115], [0.693, 9.195, 22.826], [9.442, 4.269, 24.64], [7.695, 0.164, 24.219], [7.691, 1.418, 22.638], [5.928, 2.555, 20.968], [0.694, 0.163, 24.22], [5.948, 9.517, 24.641], [2.443, 4.267, 24.643], [2.45, 3.85, 19.256], [2.478, 2.577, 20.962], [7.696, 9.198, 22.822], [9.41, 2.563, 20.897], [7.71, 6.388, 20.461], [7.598, 2.479, 18.98], [5.938, 1.461, 24.592], [0.551, 7.764, 18.986], [2.442, 6.709, 24.581], [0.688, 6.408, 20.489], [5.943, 6.712, 24.583], [4.192, 5.416, 24.211], [5.906, 3.824, 19.351], [4.19, 3.943, 22.823], [9.441, 9.515, 24.644], [9.445, 1.459, 24.592], [2.474, 9.07, 19.058], [9.394, 7.816, 20.971], [5.973, 9.072, 19.449], [2.441, 1.457, 24.594], [9.431, 9.149, 19.45], [5.941, 4.271, 24.637], [4.181, 1.152, 20.532], [0.766, 2.557, 19.044], [4.348, 10.295, 18.859], [2.441, 2.826, 23.118], [0.693, 6.668, 22.628], [4.194, 6.669, 22.628], [2.446, 9.514, 24.639], [5.983, 5.311, 20.766], [9.446, 6.71, 24.585], [7.639, 7.736, 18.886], [2.234, 9.675, 12.52], [0.693, 1.416, 22.636], [4.155, 2.484, 18.999], [4.342, 7.782, 19.019], [9.441, 2.828, 23.117], [4.182, 6.425, 20.497], [4.19, 1.417, 22.636], [5.946, 8.08, 23.109], [9.45, 5.284, 20.648], [4.196, 0.164, 24.219], [4.198, 9.196, 22.825], [7.702, 10.226, 19.019], [7.683, 1.17, 20.528], [0.693, 3.943, 22.826], [3.223, 4.298, 15.445], [0.46, 7.789, 13.015], [4.228, 5.018, 18.999], [2.731, 1.825, 12.422], [2.433, 7.795, 20.856], [1.928, 5.17, 14.739], [1.053, 6.831, 16.721], [3.338, 2.723, 14.719], [9.247, 3.171, 17.209], [7.098, 1.218, 16.318], [2.701, 3.99, 17.036], [3.274, 6.839, 13.261], [10.098, 10.208, 12.407], [10.218, 3.544, 14.93], [7.518, 2.76, 16.736], [0.698, 5.067, 18.796], [7.664, 5.016, 18.846], [6.813, 5.937, 16.512], [4.411, 1.272, 16.759]]}, "run_times": ["melt and quench of 2 cells with the learned potential PET-MAD, 64 runs (163 atoms): 2,195 to 5,053 s each on 4 vCPUs (AMD EPYC, Intel Xeon).", "r²SCAN relaxation, 128 runs (163 atoms): 127 to 901 s each on 16 vCPUs (AMD EPYC, Intel Xeon).", "HSE06 single point, 4 runs (163 atoms): 440 to 866 s each on 16 vCPUs (AMD EPYC, Intel Xeon)."]}